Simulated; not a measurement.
{"material": "Pd(111) on ThO₂(111) (fluorite structure)", "family": "metal films on oxides and halides", "design": {"metal": "Pd(111)", "substrate": "ThO2(111)"}, "interface": "Pd(111) on ThO₂(111) (fluorite structure)", "metal_structure": "fcc", "model": "A clean film on a clean face, at 0 K. It is strained to a common cell with at least six of its atoms to a layer, and never to a smaller one or a multiple of that, even where the two lattices match, so it usually meets the face at many different sites. The work of adhesion is the work to part them, or twice the metal's surface energy if that is less. The contact angle follows from it by the Young–Dupré equation.", "method": "r²SCAN+rVV10 with PAW at 450 eV, in the DFT code. The learned potential PET-MAD searched for the face's reconstruction and the film's placing, and DFT relaxed the lowest that it found, with the ceramic's lower half held and the film's outer layers rigid. There is no dipole correction. Each material's crystal and surface energy, and an insulator's band edges, were calculated once beforehand, and aren't among this design's timed runs.", "check_against_measurements": {"summary": "The work of adhesion was compared with published wetting, mostly read at second hand (Harding 1970, Ogino 1973, Li 1992, Gladkikh 2015, and others). Nearly all is of liquid drops, whose works were divided by 0.78, the median ratio of the liquids' measured tensions to the calculated surface energies. On 46 pairs, changes were 0.73 J/m² off, against 0.84 for predicting none, but changes of substrate alone were no better than predicting none, and Fe, Co and Ni on silica came out about 1 J/m² too low. So the least change is supported only for a change of metal. A single contact angle, fitted to all pairs, does better, at 0.60. Pairs that reacted in the laboratory were left out, though some are allowed here, such as Ti on MgO. The angle was not scored, and the height and the barrier are unchecked. Three pairs that were found later, on Y₂O₃ and BaTiO₃, were missed by 0.4 to 0.6 J/m², and leave those figures nearly as they are. Only 16 of the listed crystals were compared, so the rest are unchecked, as are films of Sb, Bi and compounds.", "properties": {"work of adhesion": {"bar": "missed, with an error in a change of 0.73 J/m² where at most 0.45 was allowed, and 73% of signs right where 80% were needed", "least_change_taken_as_resolved": "0.8 J/m²"}}, "failed": {"a work of adhesion's change between two substrates": "an error in a change of 0.68 J/m², against a bar of 0.45 and 0.60 for predicting no change"}}, "known_limit": "The work to part is the strained film's, while the metal's surface energy is the unstrained one. The contact angle, the cap on the work of adhesion and any interface energy therefore mix the two, and may be biased where the strain changes the film's area by over 5%, as it does in this cell. The size of that bias wasn't calculated.", "work_of_adhesion_J_per_m2": 1.28, "work_to_part_J_per_m2": 1.28, "work_to_part_before_sides_relax_J_per_m2": 1.39, "work_to_part_by_PET_MAD_J_per_m2": 0.95, "given_back_as_sides_relax_J_per_m2": {"film": 0.08, "ceramic": 0.03}, "contact_angle_degrees": 109, "metal_surface_energy_J_per_m2": 1.89, "ceramic_surface_energy_mean_of_both_faces_J_per_m2": 1.17, "first_layer_above_highest_ceramic_atom_angstrom": 2.22, "first_layer_to_nearest_ceramic_atom": {"Pd–O": {"least_angstrom": 2.16, "mean_angstrom": 2.71, "film_atoms": 9, "film_atoms_near_the_least": 3, "near_means_within_angstrom": 0.35}, "Pd–Th": {"least_angstrom": 3.18, "mean_angstrom": 3.34, "film_atoms": 9, "film_atoms_near_the_least": 9, "near_means_within_angstrom": 0.35}}, "in_the_top_angstrom_of_a_cell_of_the_bare_face": "1 O and 1 Th", "area_angstrom2": 54.1, "film_principal_strains": [-0.0429, -0.0429], "angle_as_laid_between_film_shortest_in_plane_bond_and_face_shortest_repeat_degrees": 0.0, "k_mesh": [4, 4, 1], "electron_barrier_with_HSE06_edges_eV": 3.2, "ceramic_HSE06_gap_on_its_mesh_eV": 6.26, "barrier_range_over_the_middle_atoms_eV": 0.2, "barrier_definition": "The bulk's HSE06 conduction edge, lined up on the electrostatic potential at the slab's middle atoms, less the slab's r²SCAN+rVV10 Fermi level. The range is the span of those atoms' line-ups. That span is between single sites of a thin, relaxed slab, and isn't the mean's error. In 173 test designs the innermost atoms alone moved the mean by at most about 0.25 eV.", "bulk_HSE06_and_r2SCAN_edges_seconds_on_16_CPUs": 8, "structure_relaxed_by_PET_MAD": {"cell_angstrom": [[3.951, 6.842, 0.0], [-7.901, 0.0, 0.0], [0.0, 0.0, 28.112]], "elements": ["O", "O", "O", "O", "Th", "Th", "Th", "Th", "O", "O", "O", "O", "O", "O", "O", "O", "Th", "Th", "Th", "Th", "O", "O", "O", "O", "O", "O", "O", "O", "Th", "Th", "Th", "Th", "O", "O", "O", "O", "Pd", "Pd", "Pd", "Pd", "Pd", "Pd", "Pd", "Pd", "Pd", "Pd", "Pd", "Pd", "Pd", "Pd", "Pd", "Pd", "Pd", "Pd", "Pd", "Pd", "Pd", "Pd", "Pd", "Pd", "Pd", "Pd", "Pd", "Pd", "Pd", "Pd", "Pd", "Pd", "Pd", "Pd", "Pd", "Pd"], "positions_angstrom": [[-0.001, 2.282, 5.5], [1.974, 5.703, 5.5], [-3.952, 2.282, 5.5], [-1.977, 5.703, 5.5], [-1.977, 1.142, 6.263], [-0.002, 4.563, 6.263], [-5.928, 1.142, 6.263], [-3.953, 4.563, 6.263], [-0.001, 6.842, 7.082], [-1.977, 3.421, 7.082], [3.949, 6.842, 7.082], [1.974, 3.421, 7.082], [-1.975, 1.14, 8.637], [-0.0, 4.561, 8.637], [-5.926, 1.14, 8.637], [-3.951, 4.561, 8.637], [-3.95, 0.0, 9.46], [-1.975, 3.421, 9.46], [0.0, 0.0, 9.46], [1.975, 3.421, 9.46], [-0.002, 2.301, 10.272], [1.957, 5.695, 10.274], [-3.953, 2.282, 10.222], [-1.961, 5.695, 10.271], [-3.954, 0.094, 11.845], [-2.058, 3.379, 11.843], [-7.902, 0.002, 11.796], [-5.848, 3.378, 11.844], [-0.0, 2.301, 12.685], [1.959, 5.698, 12.689], [-3.952, 2.285, 12.77], [-1.962, 5.699, 12.685], [-1.922, 1.111, 13.445], [-0.005, 4.562, 13.118], [-5.985, 1.113, 13.444], [-3.955, 4.629, 13.446], [-9.176, 5.342, 15.7], [-3.924, 5.311, 15.479], [-6.545, 9.916, 15.705], [-6.567, 5.342, 15.708], [-1.3, 9.915, 15.713], [-7.874, 7.617, 15.712], [-3.922, 9.924, 15.7], [-2.572, 7.648, 15.486], [-5.274, 7.646, 15.479], [-9.204, 6.876, 18.022], [-3.925, 6.874, 17.751], [-10.516, 4.602, 18.02], [-6.547, 6.876, 18.027], [-5.234, 4.602, 18.027], [-7.875, 9.156, 18.05], [-7.875, 4.594, 18.067], [-2.612, 9.145, 18.023], [-5.237, 9.145, 18.02], [-1.288, 8.403, 20.365], [-3.922, 8.403, 20.365], [-2.605, 6.122, 20.365], [-6.556, 8.403, 20.365], [-5.239, 6.122, 20.365], [-3.922, 3.841, 20.365], [-7.873, 6.122, 20.365], [-6.556, 3.841, 20.365], [-9.19, 3.841, 20.365], [-9.19, 5.362, 22.612], [-3.922, 5.362, 22.612], [-6.556, 9.923, 22.612], [-6.556, 5.362, 22.612], [-1.288, 9.923, 22.612], [-7.873, 7.642, 22.612], [-3.922, 9.923, 22.612], [-2.605, 7.642, 22.612], [-5.239, 7.642, 22.612]]}, "structure_relaxed_by_DFT": {"cell_angstrom": [[3.951, 6.842, 0.0], [-7.901, 0.0, 0.0], [0.0, 0.0, 28.112]], "elements": ["O", "O", "O", "O", "Th", "Th", "Th", "Th", "O", "O", "O", "O", "O", "O", "O", "O", "Th", "Th", "Th", "Th", "O", "O", "O", "O", "O", "O", "O", "O", "Th", "Th", "Th", "Th", "O", "O", "O", "O", "Pd", "Pd", "Pd", "Pd", "Pd", "Pd", "Pd", "Pd", "Pd", "Pd", "Pd", "Pd", "Pd", "Pd", "Pd", "Pd", "Pd", "Pd", "Pd", "Pd", "Pd", "Pd", "Pd", "Pd", "Pd", "Pd", "Pd", "Pd", "Pd", "Pd", "Pd", "Pd", "Pd", "Pd", "Pd", "Pd"], "positions_angstrom": [[-0.001, 2.282, 5.5], [1.974, 5.703, 5.5], [-3.952, 2.282, 5.5], [-1.977, 5.703, 5.5], [-1.977, 1.142, 6.263], [-0.002, 4.563, 6.263], [-5.928, 1.142, 6.263], [-3.953, 4.563, 6.263], [-0.001, 6.842, 7.082], [-1.977, 3.421, 7.082], [3.949, 6.842, 7.082], [1.974, 3.421, 7.082], [-1.975, 1.14, 8.637], [-0.0, 4.561, 8.637], [-5.926, 1.14, 8.637], [-3.951, 4.561, 8.637], [-3.95, 0.0, 9.46], [-1.975, 3.421, 9.46], [0.0, 0.0, 9.46], [1.975, 3.421, 9.46], [0.001, 2.293, 10.284], [1.965, 5.696, 10.285], [-3.95, 2.281, 10.27], [-1.964, 5.697, 10.284], [-3.948, 0.049, 11.868], [-2.016, 3.399, 11.865], [-7.9, 0.001, 11.838], [-5.882, 3.4, 11.867], [0.003, 2.298, 12.659], [1.964, 5.696, 12.663], [-3.948, 2.283, 12.714], [-1.96, 5.696, 12.66], [-1.943, 1.127, 13.433], [0.0, 4.562, 13.278], [-5.953, 1.126, 13.431], [-3.947, 4.599, 13.434], [-9.184, 5.343, 15.752], [-3.928, 5.32, 15.475], [-6.561, 9.911, 15.727], [-6.569, 5.345, 15.761], [-1.293, 9.911, 15.729], [-7.877, 7.631, 15.731], [-3.927, 9.924, 15.749], [-2.588, 7.642, 15.482], [-5.269, 7.643, 15.476], [-9.21, 6.877, 18.048], [-3.93, 6.87, 17.704], [-10.524, 4.601, 18.045], [-6.547, 6.878, 18.051], [-5.232, 4.6, 18.051], [-7.878, 9.153, 18.064], [-7.879, 4.591, 18.101], [-2.614, 9.137, 18.046], [-5.242, 9.137, 18.044], [-1.291, 8.395, 20.381], [-3.925, 8.395, 20.381], [-2.608, 6.114, 20.381], [-6.558, 8.395, 20.381], [-5.242, 6.114, 20.381], [-3.925, 3.834, 20.381], [-7.875, 6.114, 20.381], [-6.558, 3.834, 20.381], [-9.192, 3.834, 20.381], [-9.192, 5.354, 22.628], [-3.925, 5.354, 22.628], [-6.558, 9.916, 22.628], [-6.558, 5.354, 22.628], [-1.291, 9.916, 22.628], [-7.875, 7.635, 22.628], [-3.925, 9.916, 22.628], [-2.608, 7.635, 22.628], [-5.242, 7.635, 22.628]]}, "run_times": ["search of a film's placings with PET-MAD (72 atoms): 50 s on 16 vCPUs (AMD EPYC).", "r²SCAN+rVV10 relaxation of a slab, 5 runs (36 to 72 atoms): 27 to 244 s each on 16 vCPUs (AMD EPYC, Intel Xeon).", "r²SCAN+rVV10 levels of a slab (72 atoms): 87 s on 16 vCPUs (AMD EPYC)."]}